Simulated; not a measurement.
{"formula": "ScNiZn4", "space_group": "Pmma", "property": "optical response and colour of a metal", "method": {"name": "r²SCAN", "program": "dft", "known_error": "In our tests on 21 metals, its reflectance near 633 nm missed the measured one by 4 percentage points in the median, but by 19 to 28 in copper, TiN and AuAl₂, and in an earlier test by 38 in VN."}, "notes": ["The spectrum is that of independent particles, without local fields or spin–orbit coupling. The free electrons' damping isn't calculated, but taken as 0.1 eV. The transitions between bands are smeared by 0.1 eV, and their lifetimes, which would smooth peaks and dips, are left out.", "A reflectance is a flat surface's at normal incidence, and the colour is that of its mirror reflection in daylight. They and ε are means over polarisations. The film is free-standing and has that mean ε, and the sunlight is AM1.5G. The sphere is far smaller than the wavelength, and a value for a range is a mean over photon energy.", "The lowest plasmon is taken as the first energy at which ε₁ rises through zero with an ε₂ under 2, or under 5 if that zero is sharp. The strongest peak of energy loss can lie far higher. Over 8 eV ε₁ often grazes zero, so the plasmon can be many eV wide, and another zero could have counted. Its energy hasn't been tested against measurement."], "caution": "The crystal's structure or ground state is in some doubt; see the notes after the results.", "structure": {"cell": {"a": 7.005, "b": 3.975, "c": 6.46}, "sites": [["Sc", "2e", 0.25, 0, 0.3873], ["Ni", "2e", 0.25, 0, 0.7698], ["Zn", "2a", 0, 0, 0], ["Zn", "2f", 0.25, 0.5, 0.0469], ["Zn", "4j", 0.057, 0.5, 0.6879]], "relaxed_in": "r²SCAN", "starting_structure": "a calculated one from the Alexandria database"}, "values": {"unscreened_plasma_energy_of_free_electrons_eV": 4.34, "least_unscreened_plasma_energy_over_polarisations_eV": 3.21, "polarisation_of_plasmon_and_onset": "along b", "lowest_plasmon_eV": 13.33, "interband_onset_eV": null, "reflectance_percent": {"450 nm": 57, "550 nm": 53, "633 nm": 57, "650 nm": 59}, "permittivity_at_633_nm": {"ε1": -4.8, "ε2": 17}, "interband_ε2": {"0.5 eV": 103, "0.75 eV": 57, "1 eV": 39, "1.25 eV": 26, "1.5 eV": 18, "2 eV": 17, "3 eV": 12, "5 eV": 7.0}, "plasmonic_quality_−ε1/ε2_at_633_nm": 0.27, "colour_CIELAB": {"L*": 78, "a*": 3, "b*": -2, "C*": 4}, "sunlight_absorbed_by_an_opaque_piece_percent": 36, "daylight_through_a_10_nm_film_percent": 25, "width_of_hyperbolic_range_eV": 0.0, "absorption_of_a_small_sphere_in_water_um2_per_um3": {"400 to 700 nm": 17, "700 to 1350 nm": 5.3}, "mean_interband_ε2_from_800_to_2500_nm": 42}, "ground_state": {"method": "r²SCAN", "program": "dft", "energy_above_hull_meV_per_atom": 39, "magnetic_order": "none"}, "notes_on_the_results": {"notes": ["The free electrons' plasma energy is 4.34 eV (3.9 along a, 5.6 along b and 3.2 along c). The plasmon is given for light polarised along b, where the crystal conducts best. That polarisation's ε₁ first rises through zero at 3.22 eV, but with an ε₂ of 10 that is too damped to count as a plasmon. The lowest zero that is sharp, or has little loss, is the plasmon at 13.33 eV.", "For light polarised along b, the ε₂ of the transitions between bands is already over 1 at 0.3 eV, the lowest energy that is looked at, so no onset is given. A clear window, in which it stays under 1 just above the plasmon, is looked for only where the plasmon lies under 5 eV.", "At 633 nm, depending on the polarisation, it reflects 57% along a, 56% along b and 60% along c, a contrast of 5 points by the unrounded values.", "The absorption of a small sphere of it in water has no strong, clear peak between 0.5 and 5 eV, but rises to 73 μm² per μm³ by 5 eV. The sphere's plasmon needs ε₁ near −3.5 and a small ε₂.", "From 3.23 eV to 4.27 eV, ε₁ is negative for one polarisation and positive for another. But to count as hyperbolic it has to be larger in size than ε₂ in both, and no such range is 0.05 eV wide. Within that stretch it comes nearest at 4.12 eV, where ε is −4.1 + 9.9i along a, 2.9 + 13i along b and −7.2 + 11i along c.", "The remaining notes are on the crystal's structure and ground state.", "The crystal lies 39 meV per atom above another structure of this formula, one from our own calculations in space group P-62m."]}, "run_times": {"this_property": ["r²SCAN single point with independent-particle optics (12 atoms, 320 k-points, 160-point k-mesh for the optics, 155 bands, k·p interpolation between the k-points): 2.2 min on 4 vCPUs (AMD EPYC)."]}}